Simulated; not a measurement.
{"formula": "La3Te", "space_group": "Pnma", "property": "a calculation that gave no result", "of": {"calculation": "the spins' linear response", "settings": {"transition": "Curie", "functional": "r2SCAN"}}, "method": {"name": "the spins' linear response, for the crystal as relaxed in r²SCAN+rVV10", "program": "dft"}, "caution": "The crystal's structure or ground state is in some doubt; see the notes after the results.", "structure": {"cell": {"a": 7.997, "b": 10.331, "c": 6.5}, "sites": [["La", "4c", 0.033, 0.25, 0.1302], ["La", "8d", 0.2065, 0.0368, 0.6107], ["Te", "4c", 0.4029, 0.25, 0.8933]], "relaxed_in": "r²SCAN+rVV10", "starting_structure": "a calculated one from the Alexandria database"}, "ground_state": {"method": "r²SCAN+rVV10", "program": "dft", "energy_above_hull_meV_per_atom": 26, "magnetic_order": "ferromagnetic", "kind_of_order_is_decided_in_this_method": false}, "notes_on_the_results": {"notes": ["The calculation in r²SCAN gave no ordering temperature. The response couldn't be completed, as happens where a moment dies on the finer mesh or the state is unstable, so there are no values.", "The remaining notes are on the crystal's structure and ground state.", "DFT often gives a metal weak moments that the real one lacks, so this one's may not be real."]}, "run_times": {"this_calculation": ["r²SCAN single point (16 atoms, 36 k-points, spin-polarised, light settings): 69 s on 4 vCPUs (Intel Xeon).", "r²SCAN single point with exchange couplings, stopped by an error (16 atoms, 192 k-points, spin-polarised): 2.2 min on 16 vCPUs (AMD EPYC).", "Together these used 39 vCPU-minutes."]}}